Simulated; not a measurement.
{"material": "amorphous Ge₃₂Si₂₆Ti₂₂Ta₂₀ oxide", "family": "optical oxide films and glasses", "design": {"base": "Ge", "second": "Ti", "second_percent": 22, "third": "Ta", "third_percent": 20, "fourth": "Si", "fourth_percent": 26}, "nominal_atomic_percent": {"Ge": 10.32, "O": 67.74, "Si": 8.39, "Ta": 6.45, "Ti": 7.1}, "method": "One cell of this glass, which learned potentials quenched from the melt and DFT then relaxed. One cell's values scatter about the glass's. Springs kept the hot anions from pairing. So fast a quench leaves more disorder than a real glass has, and the composition may really crystallise or unmix. VASP then calculated the cells in r²SCAN+rVV10 at one k-point, without spin. A cell counts as relaxed if no force is over 0.15 eV/Å. A learned potential proposes how the ions follow a strain or a field, and directions in which it slides are pinned. That can leave one cell's modulus a fifth too high. The moduli are Voigt's averages, an upper bound. Neighbours are counted within 1.32 times the cation's usual distance to its three nearest anions, and their means are over the cations. The mean bond length averages each kind of bond's median. The formation energy is from the elements' crystals and molecules, whose runs had their own cutoff and k-meshes, with no correction. The electrons' responses are plain r²SCAN's. The spectrum is of independent electrons on a finer mesh, with the empty bands raised by HSE06's shift. Tauc's line is fitted where α is 30,000 to 200,000 per cm, and no gap is given where it ends well below the cells' lowest transitions. The index is at 633 nm, from ε∞ in a finite field, with that spectrum's dispersion.", "check_against_measurements": {"summary": "Against measurements on dense films and bulk glasses of oxides and oxynitrides, this method's mean error, and its root-mean-square error in a change, were: density 1% low and 5% (45 cases); Young's modulus 18% low and 21% (29 cases); index 1% high and 3% (34 cases); dielectric constant κ 3% low and 37% (76 cases); Tauc gap 13% low and 23% (31 cases, and 1 with no value). Over amorphous materials of all sorts, they were 1% high and 2% for 50 bond lengths, and 1% high and 13% for 53 coordination numbers. No formation energy or thermal conductivity was compared.", "properties": {"density": {"bar": "met", "least_change_taken_as_resolved": "12%"}, "Young's modulus": {"bar": "missed, with an error in a change of 21% (23% among films), against a bar of 11% and 64% for predicting no change", "least_change_taken_as_resolved": "26%"}, "refractive index": {"bar": "missed, with an error in a change of 4.1% among films, against a bar of 3.5% and 19% for predicting no change", "least_change_taken_as_resolved": "7%"}, "dielectric constant κ": {"bar": "missed, with an error in a change of 37% (45% among films), against a bar of 15% and 90% for predicting no change", "least_change_taken_as_resolved": "57%"}, "Tauc gap": {"bar": "missed, with an error in a change of 23%, against a bar of 9% and 39% for predicting no change", "least_change_taken_as_resolved": "26%"}, "mean bond length": {"bar": "missed, with an error in a change of 2.7% among films, against a bar of 2% and 22% for predicting no change", "least_change_taken_as_resolved": "4%"}, "mean coordination number": {"bar": "missed, with an error in a change of 13% (15% among films), against a bar of 10% and 69% for predicting no change", "least_change_taken_as_resolved": "17%"}}}, "atoms_in_the_cell": {"Ge": 10, "O": 65, "Si": 8, "Ta": 6, "Ti": 7}, "density_g_per_cm3": 4.03, "youngs_modulus_gpa": 59.613, "mean_coordination": 4.452, "mean_bond_length_angstrom": 1.776, "formation_energy_ev_per_atom": -2.627, "static_dielectric_constant": 7.935, "refractive_index": 1.789, "tauc_gap_ev": 4.699, "bulk_modulus_gpa": 44.026, "shear_modulus_gpa": 23.39, "electronic_dielectric_constant": 3.104, "hse06_gap_between_levels_at_gamma_ev": 4.711, "failures": [], "structure_from_the_learned_potential": {"cubic_cell_side_angstrom": 11.176, "positions_angstrom": {"Ge": [[3.809, 5.381, 0.266], [11.114, 0.706, 7.269], [5.445, 7.951, 11.118], [4.409, 6.093, 5.996], [0.066, 0.974, 1.438], [0.231, 7.473, 8.544], [4.673, 1.898, 3.858], [9.23, 5.305, 8.385], [9.428, 0.178, 10.082], [5.006, 8.922, 5.718]], "O": [[10.388, 5.743, 0.713], [1.805, 9.932, 2.687], [4.844, 4.98, 1.67], [3.941, 7.074, 11.054], [9.174, 3.534, 6.099], [6.0, 1.945, 2.722], [10.857, 4.719, 7.856], [2.665, 10.296, 10.006], [2.22, 4.834, 0.664], [8.092, 5.629, 7.126], [1.799, 1.065, 1.507], [10.688, 11.123, 0.134], [8.677, 1.567, 3.778], [10.753, 0.192, 3.046], [5.186, 10.273, 6.804], [2.255, 4.187, 8.266], [6.428, 8.952, 4.587], [8.232, 10.117, 9.848], [9.764, 9.234, 4.716], [1.112, 9.839, 5.344], [10.823, 8.21, 2.228], [4.279, 4.718, 9.9], [3.852, 10.661, 1.182], [8.016, 7.098, 4.857], [2.91, 5.852, 3.175], [2.608, 8.844, 7.714], [4.618, 4.847, 7.194], [8.613, 4.421, 9.697], [1.357, 11.12, 7.876], [4.326, 2.602, 8.401], [1.142, 6.25, 9.399], [1.562, 4.374, 5.384], [8.629, 1.588, 10.67], [7.688, 10.832, 5.903], [10.765, 2.641, 1.382], [7.502, 4.225, 4.11], [0.475, 9.035, 9.285], [0.387, 7.556, 6.854], [0.579, 4.854, 2.825], [0.414, 3.816, 10.237], [5.169, 9.513, 10.451], [4.643, 0.839, 10.26], [5.411, 1.64, 5.412], [6.218, 2.875, 10.27], [5.757, 7.912, 1.67], [3.515, 8.886, 4.936], [9.862, 0.53, 8.441], [9.702, 6.939, 8.902], [3.919, 3.461, 3.712], [7.993, 3.488, 1.409], [3.513, 0.653, 3.527], [0.495, 2.342, 7.138], [11.08, 2.471, 4.365], [6.467, 1.158, 8.263], [5.165, 5.713, 4.379], [10.285, 0.439, 5.732], [10.39, 5.43, 5.003], [9.224, 8.102, 11.026], [5.361, 7.435, 6.596], [8.356, 8.614, 7.47], [2.74, 6.519, 5.833], [1.006, 7.588, 4.311], [8.12, 6.317, 2.25], [6.772, 7.479, 10.06], [8.268, 8.844, 2.373]], "Si": [[1.817, 9.824, 8.724], [3.858, 4.142, 8.44], [4.051, 10.623, 10.76], [5.43, 1.847, 9.303], [2.763, 11.149, 2.26], [10.145, 1.154, 4.286], [0.928, 4.679, 9.01], [4.246, 4.967, 3.206]], "Ta": [[0.398, 4.373, 1.01], [8.568, 5.221, 5.303], [7.096, 7.687, 2.99], [11.108, 3.617, 5.875], [0.325, 9.257, 3.702], [8.225, 9.011, 5.691]], "Ti": [[1.975, 8.35, 6.01], [6.248, 0.516, 6.578], [1.421, 5.762, 4.185], [9.53, 7.308, 1.39], [7.568, 2.786, 2.992], [7.889, 3.173, 10.809], [8.272, 8.348, 9.498]]}}, "structure_relaxed_by_dft": {"cubic_cell_side_angstrom": 11.202, "positions_angstrom": {"Ge": [[3.801, 5.345, 0.358], [11.134, 0.602, 7.265], [5.483, 7.931, 11.151], [4.378, 6.042, 6.113], [0.044, 0.982, 1.466], [0.298, 7.561, 8.602], [4.668, 1.862, 3.819], [9.223, 5.491, 8.402], [9.429, 0.2, 10.048], [5.009, 8.882, 5.707]], "O": [[10.409, 5.818, 0.722], [1.805, 9.907, 2.683], [4.826, 4.976, 1.775], [4.012, 7.001, 11.041], [9.078, 3.555, 6.108], [6.009, 1.997, 2.698], [10.82, 4.768, 7.916], [2.824, 10.496, 9.878], [2.185, 4.891, 0.784], [8.088, 5.721, 7.117], [1.784, 0.998, 1.464], [10.546, 11.188, 0.211], [8.693, 1.561, 3.759], [10.798, 0.191, 3.085], [5.206, 10.259, 6.764], [2.187, 4.115, 8.354], [6.439, 8.952, 4.584], [8.107, 10.256, 9.984], [9.793, 9.212, 4.755], [1.146, 9.864, 5.349], [10.842, 8.231, 2.247], [4.18, 4.532, 10.071], [3.845, 10.627, 1.126], [8.022, 7.132, 4.817], [2.879, 5.815, 3.292], [2.716, 8.906, 7.651], [4.568, 4.866, 7.385], [8.574, 4.756, 9.796], [1.458, 11.19, 7.783], [4.304, 2.532, 8.472], [1.14, 6.266, 9.431], [1.465, 4.365, 5.498], [8.941, 1.858, 10.172], [7.706, 10.856, 5.834], [10.817, 2.665, 1.466], [7.566, 4.267, 3.983], [0.688, 9.093, 9.336], [0.43, 7.632, 6.9], [0.503, 4.897, 2.899], [0.355, 3.866, 10.326], [5.187, 9.466, 10.43], [4.907, 0.829, 10.376], [5.406, 1.607, 5.375], [6.364, 2.934, 10.141], [5.75, 7.928, 1.687], [3.532, 8.818, 4.886], [10.0, 11.171, 8.417], [9.758, 7.115, 8.876], [3.826, 3.383, 3.71], [8.095, 3.346, 1.3], [3.542, 0.591, 3.462], [0.225, 2.316, 7.299], [11.064, 2.474, 4.47], [6.497, 1.148, 8.201], [5.123, 5.549, 4.534], [10.294, 0.382, 5.728], [10.364, 5.46, 5.081], [9.386, 8.285, 10.986], [5.373, 7.406, 6.609], [8.272, 8.687, 7.517], [2.716, 6.497, 5.934], [0.998, 7.593, 4.341], [8.167, 6.412, 2.18], [6.891, 7.496, 10.172], [8.286, 8.97, 2.311]], "Si": [[1.955, 9.917, 8.661], [3.793, 4.063, 8.564], [4.163, 10.664, 10.748], [5.518, 1.841, 9.293], [2.761, 11.11, 2.212], [10.149, 1.146, 4.308], [0.872, 4.695, 9.07], [4.204, 4.912, 3.307]], "Ta": [[0.366, 4.425, 1.068], [8.536, 5.25, 5.29], [7.153, 7.779, 2.953], [11.02, 3.616, 5.987], [0.326, 9.27, 3.733], [8.227, 9.025, 5.714]], "Ti": [[2.002, 8.353, 6.008], [6.254, 0.485, 6.531], [1.367, 5.741, 4.275], [9.572, 7.41, 1.323], [7.613, 2.785, 2.926], [8.018, 3.275, 10.694], [8.285, 8.493, 9.55]]}}, "run_times": ["melt and quench on the learned potential PET-MAD-S 1.6 (with VASP's single points, to correct its pressure), 6 runs (96 to 103 atoms): 7,819 to 9,837 s each on 4 vCPUs (AMD EPYC).", "r²SCAN+rVV10 relaxation in VASP, 6 runs (96 to 103 atoms): 1,436 to 5,153 s each on 16 vCPUs (AMD EPYC, Intel Xeon).", "r²SCAN response to a field in VASP, 4 runs (96 to 99 atoms): 1,287 to 2,978 s each on 16 vCPUs (AMD EPYC, Intel Xeon).", "r²SCAN+rVV10 force constants in VASP, 4 runs (96 to 99 atoms): 926 to 1,595 s each on 16 vCPUs (AMD EPYC).", "r²SCAN+rVV10 elastic constants in VASP, 6 runs (96 to 103 atoms): 1,757 to 2,960 s each on 16 vCPUs (AMD EPYC, Intel Xeon).", "HSE06 levels in VASP, 4 runs (96 to 99 atoms): 237 to 378 s each on 16 vCPUs (AMD EPYC, Intel Xeon).", "r²SCAN optical spectrum in VASP, 4 runs (96 to 99 atoms): 547 to 957 s each on 16 vCPUs (AMD EPYC, Intel Xeon).", "r²SCAN response to a field in VASP (again, by damped steps, as the Born charges had missed their sum rule), 2 runs (96 to 99 atoms): 1,726 to 1,823 s each on 16 vCPUs (Intel Xeon)."]}